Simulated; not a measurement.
{"what": "Modifying a surface, as before an etch: added HBr, on bare α-quartz SiO₂(0001), closed by siloxane bridges", "coverage": "1 HBr molecule in the cell, which is 0.7 per nm², or 1/7 for each (1×1) cell of the unreconstructed face", "series": "The coverage changes, through 1, 2, 4, 5, 7 and 10 in the cell.", "method": "Plane-wave PAW DFT in our DFT code, with a smooth cutoff centred on 570 eV, a Γ-centred 2×2 mesh, a dipole correction, and Gaussian smearing of 0.02 eV, extrapolated to zero. Slabs and gases were relaxed in r²SCAN+rVV10. RPBE, rev-vdW-DF2 and HSE06 are single points on the r²SCAN+rVV10 structures and lattice, and of those only rev-vdW-DF2 has dispersion. The cell keeps the untreated lattice, so a modified layer can be strained. Energies have no zero-point, thermal or spin–orbit terms, and none is a barrier. Each slab's energy had a search for lower electronic states, spin-polarised ones included (a lighter one in HSE06). Each gas is the lowest of a few shapes, in each functional's own lowest spin, which needn't be the measured ground state.", "starting_surface": "H₁₄O₇₇Si₃₅, over 143.6 Å². The slab was cut from the bulk crystal, with five planes of Si. Its lowest layers are held at the bulk's places, and their cut bonds are capped with OH. Its top was annealed with the learned potential PET-MAD-S 1.6, and r²SCAN+rVV10 then chose among several forms. Its highest filled level lies at its back.", "search": "Basin hopping with short anneals, on the learned potentials PET-MAD-XS and PET-MAD-S (1.6), which have no spin, tried 4,105 structures, with the added atoms on the surface, in its bonds and beneath it. The lowest structures with other added elements were also tried here, first on a learned potential. The surface's own atoms could move, but none was added or lost. A structure didn't count if a molecule had come off (but for a hydride that hydrogen bonds hold), if two like added atoms had bonded, if one lay among the held atoms, or if it stood over 6 Å above the starting top. DFT calculated 5 of them and relaxed 4, with PET-MAD-S choosing the optimiser's steps. The lowest in this cell needn't be the real surface's form, nor one that it can reach.", "known_errors": "This surface's values haven't been checked against measurements. On elemental metals, r²SCAN+rVV10 overbound 14 measured adatoms by a mean 12% of their bonds (0.41 eV), and RPBE erred by 5%. Against nine measured enthalpies of reactions among main-group gases, the bare electronic energies were off by a mean 2% (0.16 eV) in r²SCAN+rVV10, 8% in RPBE, 5% in rev-vdW-DF2 and 2% in HSE06. Against four of tungsten's fluorides, which also lack spin–orbit coupling, r²SCAN+rVV10 overbound by a mean 7% (0.9 eV). Removal energies haven't been checked against measurements, and aren't etch rates. They can jump by several eV between coverages, with how well the hole heals. Of about 1,600 whose remaining atoms another calculation also reached, a fifth were over 10% lower with the rest in its lowest known form. RPBE's removal energies can be far below the others'. In one test each on Si, TiN and HfO₂, relaxing the slabs in RPBE at its own volume raised them by 1, 5 and 19% (up to 0.65 eV), which closed under a fifth of that difference. A second search, twice as hard and from another seed, ended over 0.05 eV a cell above or below the first in 3 of 78 plain overlayers, and in 33 of 76 rebuilt layers. Those 33 differed by a median 3% of the mean reaction energy (0.04 eV), and four by over 10%. On the same structures and one k-point, VASP differed from our DFT code by a mean 0.7% in both 173 reaction energies (0.01 eV) and 100 removal energies (0.03 eV). Lower structures can still have been missed. A rebuilt layer's shift of levels depends on the structure that its search ended in, which all the methods share. In 76 such layers a second search moved it by a mean 22% (0.24 eV) in r²SCAN+rVV10, and by up to 2 eV, with a change of sign. It moved 78 plain overlayers' shifts by a mean 4%, and seven of those by 0.05 to 0.5 eV.", "lowest_structure_in_r²SCAN+rVV10": "Back bonds broken in the cell: 1. Added atoms that lie beneath a neighbour, other than H on N, O or a halogen: 0. Atoms other than H, N, O, S and halogens that lie over 1.2 Å from the starting places that they best match: 1 Si (up to 1.4 Å). Still whole: 0 of the 1 HBr.", "reaction_energies_eV (negative is downhill)": [{"reaction": "HBr(g) → HBr(surface, split or whole)", "mean_from_the_starting_surface": {"r²SCAN+rVV10": -0.77, "RPBE": -0.61, "rev-vdW-DF2": -0.77, "HSE06": -0.64}, "methods_on_its_sign": "they agree"}], "the_modified_layer": {"about": "All in r²SCAN+rVV10, as means over each group. For the surface's own atoms, two numbers are the values before and after the modification. Bonds are judged by distance. A back bond joins two of the starting surface's atoms, other than H and terminal groups, and counts as broken once it's 25% longer or another atom has gone into it. ICOHP (more negative for a stronger covalent bond, and not a bond energy) and the bond order ICOBI come from our DFT code's own, still provisional projection, and compare only between bonds of the same elements. Bader's charges are left out where their basins are in doubt. Löwdin's depend on the projection, and show only trends.", "added_atoms": [{"atoms": "1 Br, bonded to 1 Si", "height_over_those_Å": 2.09, "Bader_charge_e": -0.72, "Löwdin_charge_e": -0.16, "Br–Si": {"length_Å": 2.172, "ICOHP_eV": -7.7, "ICOBI": 0.97}}, {"atoms": "1 H, bonded to 1 O", "height_over_those_Å": 0.32, "Bader_charge_e": 0.64, "Löwdin_charge_e": 0.39, "H–O": {"length_Å": 0.972, "ICOHP_eV": -9.63, "ICOBI": 0.72}}], "lowest_and_highest_added_atom_over_the_starting_top_Å": [-2.64, 2.84], "mean_distance_to_the_nearest_like_added_atom_Å": {"H": 12.88, "Br": 12.88}, "the_surface's_atoms": [{"atoms": "1 O, bonded to 1 H of the added atoms", "rise_Å": -0.69, "Bader_charge_e": [-1.68, -1.49], "change_of_Löwdin_charge_e": 0.05, "back_bonds_an_atom": {"before": 2.0, "kept": 1.0, "broken": 1.0}, "kept_back_bonds": {"to": "Si", "length_Å": [1.623, 1.6], "ICOHP_eV": [-8.95, -9.46], "ICOBI": [0.75, 0.817]}}, {"atoms": "1 Si, bonded to 1 Br of the added atoms", "rise_Å": 1.39, "Bader_charge_e": [3.35, 3.25], "change_of_Löwdin_charge_e": -0.19, "back_bonds_an_atom": {"before": 4.0, "kept": 3.0, "broken": 1.0}, "kept_back_bonds": {"to": "O", "length_Å": [1.607, 1.611], "ICOHP_eV": [-9.12, -8.74], "ICOBI": [0.758, 0.744]}}], "broken_back_bonds_in_the_cell": 1}, "levels_eV": {"about": "The edges are the highest filled and lowest empty levels on the mesh, from the vacuum over the top face. The whole slab's are often states of its untreated back, so the upper half's take only levels with a third or more of their weight above about the starting slab's middle, and can jump by 1 eV or more as a level crosses that share. They are a thin slab's, which may be surface states, and aren't the bulk's ionisation energy or electron affinity.", "edges": {"r²SCAN+rVV10": {"before": {"whole_slab": [-8.75, -2.26], "upper_half": [-8.84, -1.56]}, "after": {"whole_slab": [-8.19, -2.12], "upper_half": [-8.19, -2.12]}}, "HSE06": {"before": {"whole_slab": [-9.69, -1.99], "upper_half": [-9.74, -1.36]}, "after": {"whole_slab": [-8.79, -1.84], "upper_half": [-8.79, -1.29]}}}, "rise_of_the_vacuum_level_over_the_held_atoms'_potential": {"r²SCAN+rVV10": -0.16, "RPBE": -0.15, "rev-vdW-DF2": -0.17, "HSE06": -0.17}}, "other_structures": {"others_that_r²SCAN+rVV10_relaxed_to_within_0.01_to_0.2_eV_a_cell": 1}, "structure": {"about": "Relaxed in r²SCAN+rVV10, in Cartesian Å, and without its 49 deepest atoms.", "cell": [[12.878, 0.0, 0.0], [-6.439, 11.153, 0.0], [0.0, 0.0, 27.0]], "added": ["Br 7.39 7.19 12.78", "H 6.96 8.61 7.29"], "others": ["Si 7.74 7.66 10.68", "O -3.78 8.51 10.50", "O 6.51 8.48 10.08", "O 4.50 10.15 9.96", "O 6.28 0.51 9.94", "O 5.42 5.43 9.93", "O 1.74 2.21 9.92", "O 10.02 3.78 9.91", "O 0.76 6.99 9.89", "O 1.88 10.07 9.87", "O 2.79 5.29 9.85", "O -0.87 2.11 9.84", "O 7.40 3.75 9.84", "O 3.68 0.50 9.82", "O 7.90 6.32 9.79", "O -1.90 6.83 9.78", "O 8.74 1.50 9.73", "O -5.89 11.04 9.72", "O 4.22 3.10 9.71", "O 3.27 7.86 9.71", "O -1.45 9.38 9.66", "O -0.39 4.70 9.62", "Si -2.58 8.25 9.46", "Si 5.98 9.83 9.41", "Si 7.75 0.32 9.32", "Si 3.22 9.41 9.31", "Si 6.89 5.18 9.30", "Si 2.23 6.70 9.30", "Si 3.20 1.94 9.30", "Si 4.15 4.65 9.29", "Si 0.47 1.43 9.29", "Si 8.72 3.04 9.28", "Si -1.41 3.51 9.27", "Si -1.44 10.93 9.26", "Si -0.52 6.26 9.22", "O -3.07 8.29 7.93", "O 5.84 9.65 7.78", "O 7.64 0.24 7.70", "O 6.78 5.07 7.69", "O 2.12 6.61 7.69", "O 3.28 9.59 7.69", "O 3.08 1.87 7.68", "O 4.22 4.78 7.66", "O 0.52 1.55 7.66", "O -1.54 3.40 7.66", "O 8.78 3.17 7.65", "O -1.35 11.11 7.64", "O -0.45 6.44 7.60", "O 7.40 7.80 6.98", "Si 4.59 9.44 6.74", "Si 5.55 4.68 6.73", "Si -0.02 11.03 6.71", "Si 1.84 1.48 6.71", "Si 10.09 3.06 6.70", "Si 0.89 6.27 6.69", "Si -3.91 7.84 6.63", "O -3.59 6.34 6.16", "O 5.58 3.18 6.14", "O 0.03 9.53 6.14", "O -4.58 11.12 6.14", "O 0.93 4.76 6.13", "O 10.11 1.57 6.11", "O 4.57 7.96 6.10", "O 4.75 10.47 5.53", "O 6.52 0.87 5.45", "O 5.61 5.66 5.45", "O 1.93 2.47 5.45", "O -3.50 8.86 5.44", "O 10.20 4.05 5.43", "O 1.04 7.25 5.43", "Si -3.97 10.30 4.89", "Si 1.54 3.93 4.89", "Si 0.63 8.71 4.89", "Si 6.14 2.33 4.89", "Si 5.22 7.11 4.89", "Si 10.74 0.74 4.89", "Si -3.05 5.52 4.89"]}, "run_times": ["r²SCAN+rVV10 relaxation of the starting surface in our DFT code, with other functionals' single points (126 atoms): 661 s on 16 vCPUs (AMD EPYC).", "r²SCAN+rVV10 relaxations of a gas in our DFT code, with other functionals' single points (2 atoms): 320 s on 8 vCPUs (AMD EPYC).", "relaxations with the treatment undone, on the learned potential PET-MAD-S (1.6): 37 s on 16 vCPUs (AMD EPYC 9755).", "HSE06 single points in our DFT code, from r²SCAN+rVV10's states, 2 runs (126 to 128 atoms): 643 to 1,270 s each on 32 vCPUs (AMD EPYC, Intel Xeon).", "basin hopping on the learned potentials PET-MAD-XS and PET-MAD-S (1.6), 2 runs (128 atoms): 1,039 to 1,996 s each on 16 vCPUs (AMD EPYC, Intel Xeon).", "r²SCAN+rVV10 relaxations of a coverage's candidates in our DFT code, with other functionals' single points (128 atoms): 2,122 s on 16 vCPUs (Intel Xeon Platinum 8259CL).", "relaxations with a learned potential, and not DFT (128 atoms): 1 s on one shared H100.", "a look for atoms to remove, on the learned potential PET-MAD-S (1.6): 2 s on 16 vCPUs (Intel Xeon)."]}